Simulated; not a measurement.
{"formula": "Co5Pt", "space_group": "Cm", "property": "electric field gradients and quadrupole couplings", "method": {"name": "r²SCAN", "program": "dft", "known_error": "These runs use the DFT code's usual PAW data, as the ground state did."}, "notes": ["The gradients are for atoms at rest. Vzz is the tensor's principal value of largest size. A coupling is the size of eQVzz/h, for the isotope's tabulated quadrupole moment Q (Stone, IAEA, INDC(NDS)-0833, 2021). A site's number counts its element's sites in the structure's order.", "Spin–orbit coupling is left out, which can move the gradients at and beside Pt. In our tests it moved some heavy elements' by next to nothing, and Bi's in Bi₂Se₃ by over half.", "We haven't compared a gradient at Pt with measurement, so the known error doesn't cover it.", "The gradients are those of the magnetic state, whose order, uneven filling of the orbitals or slight distortion can give a site a gradient or an asymmetry that the structure's symmetry forbids. Where it makes a site's atoms differ, the largest is given. An NQR line leaves out the hyperfine field of that order, which would split it.", "The remaining notes are on the crystal's structure and ground state.", "r²SCAN puts the magnetic metals Cr, Fe and Co too low in energy beside many of their compounds, so one that has been made can seem unstable, most of all where that element is among its competing phases.", "r²SCAN can give a metal moments that are too large, or that the real one lacks, and can choose the wrong order."], "caution": "The crystal's structure or ground state is in some doubt; see the notes after the results.", "structure": {"cell": {"a": 9.284, "b": 2.608, "c": 5.965, "beta": 105.33}, "sites": [["Co", "2a", 0, 0, 0], ["Co", "2a", 0.0505, 0, 0.5781], ["Co", "2a", 0.3425, 0, 0.6477], ["Co", "2a", 0.3896, 0, 0.2693], ["Co", "2a", 0.6693, 0, 0.3303], ["Pt", "2a", 0.718, 0, 0.9218]], "relaxed_in": "r²SCAN", "starting_structure": "a calculated one from the Alexandria database"}, "values": {"sites": {"Co1": {"Vzz_1e21_V_per_m2": -0.5, "asymmetry": 0.3, "isotope": "59Co", "quadrupole_coupling_size_MHz": 5.11, "highest_NQR_line_MHz": 1.08}, "Co2": {"Vzz_1e21_V_per_m2": 1.09, "asymmetry": 0.31, "isotope": "59Co", "quadrupole_coupling_size_MHz": 11.1, "highest_NQR_line_MHz": 2.35}, "Co3": {"Vzz_1e21_V_per_m2": -1.13, "asymmetry": 0.21, "isotope": "59Co", "quadrupole_coupling_size_MHz": 11.4, "highest_NQR_line_MHz": 2.44}, "Co4": {"Vzz_1e21_V_per_m2": -1.69, "asymmetry": 0.32, "isotope": "59Co", "quadrupole_coupling_size_MHz": 17.2, "highest_NQR_line_MHz": 3.65}, "Co5": {"Vzz_1e21_V_per_m2": 0.71, "asymmetry": 0.32, "isotope": "59Co", "quadrupole_coupling_size_MHz": 7.18, "highest_NQR_line_MHz": 1.52}, "Pt": {"Vzz_1e21_V_per_m2": -9.54, "asymmetry": 0.57, "Vzz_axis": "along b (towards a neighbouring Pt)"}}}, "ground_state": {"method": "r²SCAN", "program": "dft", "energy_above_hull_meV_per_atom": 66, "magnetic_order": "ferromagnetic"}, "notes_on_the_results": {"notes": ["By Löwdin's projections in the DFT code, Pt's d orbitals hold 9.01 electrons, and dxy + dx²−y² − (dxz + dyz)/2 − dz² is +0.06, with z along the axis of Vzz. These counts move charge from anions to cations, so they compare only between sites with like neighbours, and to about 0.03 electron. A positive imbalance makes Vzz more positive, but uneven p orbitals, which aren't counted, often outweigh it.", "The gradient at Pt is what is left of large parts that cancel.", "At Co1, Co2, Co3, Co4 and Co5, a coarser mesh of k-points may change the gradient by up to a quarter, or by 0.04 × 10²¹ V/m² where it is small.", "The remaining notes are on the crystal's structure and ground state.", "The search of magnetic orders also led to another form, with space group Cm and 11.80 Å³ per atom, which is 11 meV per atom lower.", "Another structure of this formula, one from Alexandria in space group P-62m, lies 20 meV per atom below the crystal."]}, "run_times": {"this_property": ["r²SCAN single point with electric field gradients (6 atoms, 6,144 k-points, spin-polarised): 4.1 min on 16 vCPUs (Intel Xeon).", "r²SCAN single point with electric field gradients on a coarser k-mesh as a check (6 atoms, 2,880 k-points, spin-polarised): 2.3 min on 16 vCPUs (Intel Xeon).", "r²SCAN single point (6 atoms, 1,500 k-points, spin-polarised): 2.0 min on 16 vCPUs (AMD EPYC).", "Together these used 2.2 vCPU-hours."]}}